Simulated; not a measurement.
{"stack_from_the_bottom_up": "Ru(0001) | Re2Al(103)", "subject": "The electrical resistance and the adhesion of a clean, sharp join of two conductors, as at the floor of a via in a chip's wiring.", "series": ["Sharp joins with Ru(0001) (what changes is the other conductor, and with it the match of the lattices)", "Sharp joins with Re2Al(103) (what changes is the other conductor, and with it the match of the lattices)"], "method": {"structure": "Plane-wave PAW r²SCAN in our DFT code, at 0 K, with a smooth cutoff centred on 450 eV and no spin–orbit coupling. The slab has 180 atoms and 116 Å², with vacuum beyond it and a dipole correction. Its crystals share one plane lattice, at which each bulk was relaxed along the normal. Each lead's outer planes keep that bulk's spacing, and the upper ones move as one block. The rest was relaxed with 8 k-points in the plane and 0.2 eV of Gaussian smearing, without spin.", "search": "The learned potentials PET-MAD-XS and PET-MAD proposed forms, in 855 relaxations and short anneals. Those varied each crystal's translation and twin, and the number of each lead's atoms at its face (by whole formula units), which come from or go to its bulk. The first, independent searches ended 0.00 and 0.01 J/m² over PET-MAD's lowest, and others went on from their forms, so a lower one may well exist. r²SCAN relaxed 5 forms, and the lowest that kept both leads' crystals whole is given. The faces, their terminations and orientation, and the repeat were chosen, and not searched. The interfaces were kept sharp, so mixing and reaction weren't tried.", "resistance": "Landauer transmission at zero bias between two semi-infinite perfect crystals, from plane-wave PAW DFT in our DFT code, in r²SCAN, PBEsol, LAK (the meta-GGA of Lebeda, Aschebrock and Kümmel) and PBEsol+SOC (with spin–orbit coupling), all on one structure. The junction's potential comes from a slab of 360 atoms, with about 15 Å or more of each crystal, k-points that span 38 Å or more, a Gaussian smearing of 0.1 eV and no search for lower electronic states. Each crystal's potential comes from a bulk run of its own. The plane waves fade out smoothly around 450 eV in r²SCAN, 360 eV in PBEsol, 570 eV in LAK and 360 eV in PBEsol+SOC. The conductance per area, G, is averaged over the electrons' energies at 300 K, with the atoms at rest, and is summed over 50 inequivalent k-points in r²SCAN, on a fixed mesh of 12×8. With G₁ and G₂ the perfect crystals' ballistic conductances, the specific resistance is 1/G − (1/G₁ + 1/G₂)/2, a formula that takes the arriving electrons' directions to be randomised. 1 fΩ m² is 10⁻¹⁵ Ω m².", "adhesion": "The work of adhesion parts two materials. A bare lead is left with a perfect, pure face, for which any atoms come from or go to its bulk. Each half keeps the stack's plane lattice, and was shaken and relaxed by r²SCAN, with no search for reconstructions. The energies are single points with 16 k-points and 0.15 eV of smearing, extrapolated to none, each with a search for lower electronic states, which tries other magnetic orders in r²SCAN only. PBEsol and RPBE use r²SCAN's structures, scaled evenly to their own mean volume of the two leads."}, "checks_and_errors": {"resistance": "This method missed its lab check. On sharp joins of 27 pairs of elemental metals, the main method differed from the resistances measured in cold, mostly sputtered multilayers by a factor of 1.8 on average, with 16 too high, and several off by over threefold. A magnet counted by a quarter of the sum of its two spins' resistances. Without the 4 pairs that mix most in those samples the mean factor was 1.6. Where two pairs' measurements differ by over 75%, it ordered them rightly 83% of the time. Through a layer of h-BN it was many orders of magnitude under the one measurement, whose transferred sheet may not have been in clean contact. We found no usable measurement for a conducting liner, a residue or a compound's join. As a second code, SIESTA with TBtrans repeated 88 of our smaller junctions in PBEsol, on the same structures and by the same formula. Of those, 53 had a liner or residue, and 81 were drawn at random. It gave no result on 2 more. It hadn't finished 2 more. Our DFT code's whole resistance differed from SIESTA's by a median 1.9%, and by at most 17%.", "adhesion": "Works of adhesion missed our lab check, on 12 similar pairs, nearly all with Cu. Clean cells at 0 K differed from the measurements, most of which were made hot, by 99% of their size on average (10 too high).", "our_tests_of_these_stacks": "In 12 stacks, longer leads with refined k-points moved the resistance by under 4%, but by 9% through graphene. In eight, denser k-points moved the work by under 1%. Relaxing 4 Å more of each lead moved the work by up to 3%, and the resistance by up to 4% in six joins and by 5, 9 and 21% through three crystalline films. In 12 joins drawn at random, a search of twice the effort from another seed found a form over 0.01 J/m² lower once, by 0.02 J/m². Another orientation can change both values far more. ", "limits": "A real join is often rough, mixed or contaminated. A small repeat has no widely spaced misfit dislocations, and fixes the crystals' orientation and strain."}, "layers_in_r²SCAN": {"lower Ru": {"crystal": "hcp", "surface_cells": 18, "principal_strains_in_the_plane_percent": [2.8, -1.3], "strain_along_the_normal_percent": -0.4}, "upper Re2Al": {"crystal": "C11b", "surface_cells": 6, "principal_strains_in_the_plane_percent": [1.3, -2.7], "strain_along_the_normal_percent": 0.4, "least_angle_between_its_closest_rows_and_those_of_the_crystal_below_deg": 0}, "atoms_added_to_the_lower_and_the_upper_lead's_perfect_face": [0, 0]}, "resistance": {"by_method": {"r²SCAN": {"specific_resistance_fOhm_m2": 1.54, "conductance_per_fOhm_m2": 0.3775, "perfect_crystal's_ballistic_conductance_per_fOhm_m2": {"lower Ru": 1.67, "upper Re2Al": 0.616}, "percent_of_channels_reflected": {"lower Ru": 77.4, "upper Re2Al": 38.7}, "percent_that_must_reflect_for_want_of_a_channel_at_the_same_wavevector_of_this_cell": {"lower Ru": 63.0, "upper Re2Al": 0.0}, "change_in_the_resistance_on_every_other_k_point_percent": -0.2}, "PBEsol": {"specific_resistance_fOhm_m2": 1.48, "conductance_per_fOhm_m2": 0.3874, "perfect_crystal's_ballistic_conductance_per_fOhm_m2": {"lower Ru": 1.66, "upper Re2Al": 0.627}, "percent_of_channels_reflected": {"lower Ru": 76.7, "upper Re2Al": 38.2}, "percent_that_must_reflect_for_want_of_a_channel_at_the_same_wavevector_of_this_cell": {"lower Ru": 62.0, "upper Re2Al": 0.0}, "change_in_the_resistance_on_every_other_k_point_percent": -0.1}, "LAK": {"specific_resistance_fOhm_m2": 1.62, "conductance_per_fOhm_m2": 0.3633, "perfect_crystal's_ballistic_conductance_per_fOhm_m2": {"lower Ru": 1.68, "upper Re2Al": 0.599}, "percent_of_channels_reflected": {"lower Ru": 78.4, "upper Re2Al": 39.3}, "percent_that_must_reflect_for_want_of_a_channel_at_the_same_wavevector_of_this_cell": {"lower Ru": 64.0, "upper Re2Al": 0.0}, "change_in_the_resistance_on_every_other_k_point_percent": -0.3}, "PBEsol+SOC": {"specific_resistance_fOhm_m2": 1.5, "conductance_per_fOhm_m2": 0.3826, "perfect_crystal's_ballistic_conductance_per_fOhm_m2": {"lower Ru": 1.64, "upper Re2Al": 0.616}, "percent_of_channels_reflected": {"lower Ru": 76.6, "upper Re2Al": 37.9}, "percent_that_must_reflect_for_want_of_a_channel_at_the_same_wavevector_of_this_cell": {"lower Ru": 62.0, "upper Re2Al": 0.0}, "change_in_the_resistance_on_every_other_k_point_percent": -0.9}}, "range_across_methods_as_percent_of_their_mean": 9.0, "what_it_adds_to_a_via_of_10_by_10_nm_in_r²SCAN_ohm": 15.4, "specific_resistance_if_the_join_scattered_every_electron_at_random_from_r²SCAN's_leads_fOhm_m2": 1.11}, "adhesion": {"lower Ru | upper Re2Al": {"work_of_adhesion_J_m2": {"r²SCAN": 5.17, "PBEsol": 5.44, "RPBE": 4.41}, "work_functions_of_the_parted_faces_in_r²SCAN_eV": {"lower half": 4.94, "upper half": 5.12}}}, "other_low_forms": [{"r²SCAN_energy_over_the_given_form_J_m2": 0.042, "r²SCAN_specific_resistance_fOhm_m2": 1.52}], "with_copper_for_comparison": {"Cu(111) | Ru(0001)": {"specific_resistance_fOhm_m2": {"r²SCAN": 1.05, "PBEsol": 1.06, "LAK": 1.04}, "work_of_adhesion_J_m2": {"r²SCAN": 3.33, "PBEsol": 3.56, "RPBE": 2.57}}, "Cu(111) | Re2Al(103)": {"specific_resistance_fOhm_m2": {"r²SCAN": 1.4, "PBEsol": 1.34, "LAK": 1.5, "PBEsol+SOC": 1.37}, "work_of_adhesion_J_m2": {"r²SCAN": 3.48, "PBEsol": 3.69, "RPBE": 2.76}}}, "bonds_and_charges_in_r²SCAN": {"lower Ru | upper Re2Al": {"spacing_of_the_two_first_layers_A": 2.21, "their_ranges_of_heights_A": [0.26, 0.19], "pairs_of_the_two_materials": {"Ru-Al": {"shortest_A": 2.55, "within_3.19_A": {"per_nm2": 15.6, "mean_A": 2.74}}, "Ru-Re": {"shortest_A": 2.54, "within_3.48_A": {"per_nm2": 34.6, "mean_A": 2.8}}}, "atoms_at_the_interface": {"lower Ru": {"Ru": {"atoms": 18, "mean_bader_charge_e": -0.22, "mean_hirshfeld_moment_muB": 0.0}}, "upper Re2Al": {"Re": {"atoms": 12, "mean_bader_charge_e": -0.69, "mean_hirshfeld_moment_muB": 0.0}, "Al": {"atoms": 6, "mean_bader_charge_e": 2.08, "mean_hirshfeld_moment_muB": 0.0}}}}, "the leads' deeper relaxed planes": {"lower Ru": {"Ru": {"atoms": 36, "mean_bader_charge_e": 0.0, "mean_hirshfeld_moment_muB": 0.0}}, "upper Re2Al": {"Re": {"atoms": 24, "mean_bader_charge_e": -1.09, "mean_hirshfeld_moment_muB": 0.0}, "Al": {"atoms": 12, "mean_bader_charge_e": 2.14, "mean_hirshfeld_moment_muB": 0.0}}}, "net_bader_charge_e_per_nm2": {"lower Ru": -3.4, "upper Re2Al": 3.4}}, "notes": ["r²SCAN found moments of up to 0.3 μB in the stack and 0.3 μB in the upper half, counting the slab's far faces. The other methods' single points lost them, so those moments may be an artefact of r²SCAN."], "structure": {"about": "The relaxed slab. Its first 36 atoms and its next 36 are perfect crystal, which the lower and the upper lead continue.", "cell_A": [[8.0234, 0.0, 0.0], [2.4354, 14.4174, 0.0], [0.0, 0.0, 33.0]], "atoms_A": [["Ru", 0.003, 0.006, 8.623], ["Ru", 6.649, 2.409, 8.623], ["Ru", 5.272, 4.812, 8.623], ["Ru", 3.895, 7.215, 8.623], ["Ru", 2.518, 9.618, 8.623], ["Ru", 9.164, 12.021, 8.623], ["Ru", 5.352, 0.006, 8.623], ["Ru", 3.975, 2.409, 8.623], ["Ru", 2.598, 4.812, 8.623], ["Ru", 1.221, 7.215, 8.623], ["Ru", 7.867, 9.618, 8.623], ["Ru", 6.49, 12.021, 8.623], ["Ru", 2.677, 0.006, 8.623], ["Ru", 1.3, 2.409, 8.623], ["Ru", 7.947, 4.812, 8.623], ["Ru", 6.57, 7.215, 8.623], ["Ru", 5.192, 9.618, 8.623], ["Ru", 3.815, 12.021, 8.623], ["Ru", 3.783, 13.61, 6.5], ["Ru", 7.994, 1.596, 6.5], ["Ru", 6.617, 3.998, 6.5], ["Ru", 5.24, 6.401, 6.5], ["Ru", 3.863, 8.804, 6.5], ["Ru", 2.486, 11.207, 6.5], ["Ru", 9.132, 13.61, 6.5], ["Ru", 5.32, 1.596, 6.5], ["Ru", 3.942, 3.998, 6.5], ["Ru", 2.565, 6.401, 6.5], ["Ru", 9.212, 8.804, 6.5], ["Ru", 7.835, 11.207, 6.5], ["Ru", 6.458, 13.61, 6.5], ["Ru", 2.645, 1.596, 6.5], ["Ru", 1.268, 3.998, 6.5], ["Ru", 7.914, 6.401, 6.5], ["Ru", 6.537, 8.804, 6.5], ["Ru", 5.16, 11.207, 6.5], ["Re", 4.401, 8.487, 23.735], ["Re", 2.658, 6.084, 23.735], ["Re", 0.915, 3.681, 23.735], ["Re", 7.195, 1.278, 23.735], ["Re", 7.887, 13.292, 23.735], ["Re", 6.144, 10.89, 23.735], ["Al", 8.836, 10.89, 23.753], ["Al", 7.093, 8.487, 23.753], ["Al", 5.349, 6.084, 23.753], ["Al", 3.606, 3.681, 23.753], ["Al", 1.863, 1.278, 23.753], ["Al", 2.555, 13.293, 23.753], ["Re", 1.76, 8.487, 23.771], ["Re", 8.041, 6.084, 23.771], ["Re", 6.298, 3.681, 23.771], ["Re", 4.554, 1.278, 23.771], ["Re", 5.247, 13.293, 23.771], ["Re", 3.504, 10.89, 23.771], ["Re", 2.72, 9.612, 25.923], ["Re", 9.0, 7.209, 25.923], ["Re", 7.257, 4.806, 25.923], ["Re", 5.514, 2.403, 25.923], ["Re", 3.77, 0.001, 25.923], ["Re", 4.463, 12.015, 25.923], ["Al", 7.154, 12.015, 25.941], ["Al", 5.411, 9.612, 25.941], ["Al", 3.668, 7.209, 25.941], ["Al", 1.925, 4.807, 25.941], ["Al", 8.205, 2.404, 25.941], ["Al", 6.462, 0.001, 25.941], ["Re", 8.102, 9.613, 25.959], ["Re", 6.359, 7.21, 25.959], ["Re", 4.616, 4.807, 25.959], ["Re", 2.873, 2.404, 25.959], ["Re", 1.13, 0.001, 25.959], ["Re", 9.845, 12.015, 25.959], ["Ru", 3.821, 13.659, 14.982], ["Ru", 7.962, 1.555, 14.957], ["Ru", 6.545, 3.986, 14.963], ["Ru", 5.177, 6.34, 15.119], ["Ru", 3.835, 8.832, 15.085], ["Ru", 2.477, 11.272, 14.985], ["Ru", 9.208, 13.601, 14.88], ["Ru", 5.317, 1.646, 14.856], ["Ru", 3.897, 3.907, 14.967], ["Ru", 2.453, 6.377, 15.059], ["Ru", 9.162, 8.886, 14.97], ["Ru", 7.857, 11.253, 14.934], ["Ru", 6.554, 13.663, 14.969], ["Ru", 2.658, 1.571, 14.919], ["Ru", 1.169, 3.913, 15.007], ["Ru", 7.794, 6.351, 14.98], ["Ru", 6.542, 8.803, 15.066], ["Ru", 5.214, 11.263, 15.059], ["Ru", 2.47, 14.394, 12.803], ["Ru", 6.656, 2.395, 12.818], ["Ru", 5.216, 4.822, 12.891], ["Ru", 3.861, 7.22, 12.879], ["Ru", 2.538, 9.619, 12.908], ["Ru", 9.185, 12.003, 12.827], ["Ru", 7.825, 14.39, 12.797], ["Ru", 3.944, 2.414, 12.828], ["Ru", 2.559, 4.816, 12.852], ["Ru", 9.224, 7.219, 12.918], ["Ru", 7.85, 9.618, 12.886], ["Ru", 6.509, 12.007, 12.836], ["Ru", 2.703, -0.007, 12.848], ["Ru", 1.285, 2.382, 12.826], ["Ru", 7.925, 4.803, 12.88], ["Ru", 6.516, 7.212, 12.923], ["Ru", 5.188, 9.611, 12.878], ["Ru", 3.852, 12.021, 12.886], ["Ru", 3.801, 13.592, 10.727], ["Ru", 7.998, 1.59, 10.72], ["Ru", 6.597, 4.015, 10.759], ["Ru", 5.225, 6.401, 10.756], ["Ru", 3.855, 8.801, 10.751], ["Ru", 2.498, 11.192, 10.743], ["Ru", 9.148, 13.597, 10.71], ["Ru", 5.315, 1.594, 10.731], ["Ru", 3.929, 4.005, 10.738], ["Ru", 2.549, 6.41, 10.758], ["Ru", 9.208, 8.805, 10.759], ["Ru", 7.84, 11.196, 10.724], ["Ru", 6.462, 13.596, 10.726], ["Ru", 2.644, 1.586, 10.723], ["Ru", 1.256, 4.004, 10.746], ["Ru", 7.898, 6.413, 10.768], ["Ru", 6.532, 8.794, 10.748], ["Ru", 5.161, 11.193, 10.739], ["Re", 1.452, 5.149, 17.205], ["Re", 7.702, 2.767, 17.175], ["Re", 5.82, 0.28, 17.06], ["Re", 6.577, 12.275, 17.147], ["Re", 4.951, 9.879, 17.211], ["Re", 3.25, 7.495, 17.228], ["Al", 5.931, 7.545, 17.235], ["Al", 4.138, 5.129, 17.215], ["Al", 2.362, 2.738, 17.184], ["Al", 0.518, 0.283, 17.17], ["Al", 9.292, 12.284, 17.143], ["Al", 7.659, 9.931, 17.174], ["Re", 6.823, 5.168, 17.248], ["Re", 5.087, 2.751, 17.208], ["Re", 3.255, 0.28, 17.215], ["Re", 4.016, 12.259, 17.231], ["Re", 2.384, 9.871, 17.235], ["Re", 8.647, 7.535, 17.202], ["Re", 7.791, 6.258, 19.387], ["Re", 6.031, 3.844, 19.375], ["Re", 4.245, 1.435, 19.326], ["Re", 4.941, 13.441, 19.364], ["Re", 3.235, 11.038, 19.397], ["Re", 1.513, 8.642, 19.392], ["Al", 4.202, 8.644, 19.422], ["Al", 2.454, 6.242, 19.412], ["Al", 0.7, 3.844, 19.387], ["Al", 6.934, 1.416, 19.322], ["Al", 7.636, 13.441, 19.34], ["Al", 5.924, 11.049, 19.397], ["Re", 5.151, 6.241, 19.421], ["Re", 3.388, 3.837, 19.396], ["Re", 1.601, 1.428, 19.368], ["Re", 2.298, 13.438, 19.369], ["Re", 8.621, 11.046, 19.389], ["Re", 6.905, 8.652, 19.412], ["Re", 6.092, 7.371, 21.564], ["Re", 4.341, 4.957, 21.56], ["Re", 2.579, 2.552, 21.54], ["Re", 0.838, 0.153, 21.541], ["Re", 9.567, 12.173, 21.555], ["Re", 7.835, 9.777, 21.562], ["Al", 2.498, 9.77, 21.574], ["Al", 8.78, 7.367, 21.57], ["Al", 7.033, 4.961, 21.561], ["Al", 5.273, 2.55, 21.548], ["Al", 3.533, 0.156, 21.547], ["Al", 4.235, 12.175, 21.569], ["Re", 3.449, 7.362, 21.595], ["Re", 1.7, 4.958, 21.589], ["Re", 7.966, 2.553, 21.574], ["Re", 6.223, 0.156, 21.564], ["Re", 6.929, 12.175, 21.58], ["Re", 5.193, 9.77, 21.594]]}, "run_times": ["r²SCAN relaxation of a bulk crystal, in our DFT code (2 atoms): 7 s on 8 vCPUs (AMD EPYC).", "r²SCAN relaxation of a bulk crystal, in our DFT code (3 atoms): 13 s on 16 vCPUs (AMD EPYC).", "r²SCAN relaxation of the bulk crystals on their common plane lattice, in our DFT code (3 atoms): 54 s on 16 vCPUs (AMD EPYC).", "search for the stack's forms with the learned potentials PET-MAD-XS and PET-MAD, 4 runs (180 atoms): 641 to 1,381 s each on 16 vCPUs (AMD EPYC, Intel Xeon).", "r²SCAN relaxation of the stack, in our DFT code (180 atoms): 31 s on one H100.", "r²SCAN relaxation of the stack, in our DFT code, 4 runs (179 to 180 atoms): 236 to 1,101 s each on 32 vCPUs (AMD EPYC, AMD EPYC 9755, Intel Xeon).", "r²SCAN single point of a strained bulk crystal, in our DFT code (2 atoms): 48 s on 16 vCPUs (Intel Xeon).", "r²SCAN single point, in our DFT code, 2 runs (180 atoms): 179 to 218 s each on one H100.", "r²SCAN relaxation of one of the parted halves, in our DFT code, 2 runs (90 atoms): 447 to 502 s each on 16 vCPUs (Intel Xeon).", "r²SCAN single point, in our DFT code (90 atoms): 4,167 s on 16 vCPUs (Intel Xeon).", "PBEsol relaxation of a bulk crystal, in our DFT code (2 atoms): 10 s on 8 vCPUs (AMD EPYC).", "PBEsol relaxation of a bulk crystal, in our DFT code (3 atoms): 58 s on 16 vCPUs (Intel Xeon).", "PBEsol single point, in our DFT code (90 atoms): 545 s on 16 vCPUs (AMD EPYC).", "RPBE relaxation of a bulk crystal, in our DFT code (2 atoms): 7 s on 8 vCPUs (AMD EPYC).", "RPBE relaxation of a bulk crystal, in our DFT code (3 atoms): 71 s on 16 vCPUs (Intel Xeon).", "RPBE single point, in our DFT code (90 atoms): 1,535 s on 16 vCPUs (Intel Xeon).", "r²SCAN single point, in our DFT code, in which at least one calculation stopped for want of memory: 1,764 s on 16 vCPUs (AMD EPYC).", "r²SCAN single point, in our DFT code (90 atoms): 3,038 s on 32 vCPUs (AMD EPYC).", "PBEsol single point, in our DFT code, 2 runs (90 to 180 atoms): 27 to 35 s each on one H100.", "RPBE single point, in our DFT code, 2 runs (90 to 180 atoms): 16 to 37 s each on one H100.", "r²SCAN transmission in our DFT code, 2 runs (360 atoms): 304 to 313 s each on one H100.", "PBEsol transmission in our DFT code (360 atoms): 249 s on one H100.", "LAK transmission in our DFT code (360 atoms): 674 s on one H100.", "PBEsol+SOC transmission in our DFT code (360 atoms): 2,440 s on one H100."]}